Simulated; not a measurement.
{"formula": "NiZn", "space_group": "C2/m", "property": "plasma frequency and Fermi velocity", "method": {"name": "r²SCAN", "program": "The DFT code and BoltzTraP2 26.3.1", "known_error": "In our tests on 28 metals, its plasma frequencies missed the measured ones by 13% in the median and were mostly too high, most of all in the magnets Fe and FeSn, at 1.7 and 2.6 times the measured."}, "notes": ["BoltzTraP2 interpolated the bands from 1132 irreducible k-points. The sums over the Fermi surface are at 300 K, without spin–orbit coupling. The plasma frequency is Drude's, unscreened. All electrons are taken to have one mean free path λ, which isn't calculated. Correlations that make electrons heavier are left out."], "caution": "The crystal's structure or ground state is in some doubt; see the notes after the results.", "values": {"plasma_frequency_eV": 5.67, "rms_fermi_velocity_1e5_m_per_s": 5.5, "resistivity_times_mean_free_path_1e-16_ohm_m2": 9.08, "lowest_plasma_frequency_eV": 5.18, "highest_plasma_frequency_eV": 6.49, "resistivity_times_mean_free_path_along_best_axis_1e-16_ohm_m2": 7.95, "resistivity_times_mean_free_path_along_worst_axis_1e-16_ohm_m2": 9.89}, "structure": {"cell": {"a": 9.041, "b": 2.621, "c": 4.241, "beta": 111.72}, "sites": [["Ni", "4i", 0.1285, 0, 0.3119], ["Zn", "4i", 0.3807, 0, 0.1936]], "relaxed_in": "r²SCAN", "starting_structure": "a calculated one from the Alexandria database"}, "ground_state": {"method": "r²SCAN", "program": "dft", "energy_above_hull_meV_per_atom": 68, "magnetic_order": "none"}, "notes_on_the_results": {"notes": ["The plasma frequency is 6.49 eV at 10° from [10−1], 5.23 at 30° from the normal to the ab plane and 5.18 along b, with a root mean square of 5.67. On their own k-mesh, these sums have 0.47 states per eV and atom at the Fermi level.", "The resistivity times λ is 7.95 × 10⁻¹⁶ Ω m² at 3° from [10−1], 9.67 along b and 9.89 at 23° from the normal to the ab plane, with a harmonic mean of 9.08.", "The remaining notes are on the crystal's structure and ground state.", "The crystal lies 68 meV per atom above another structure of this formula, a measured one (COD 1538139) in space group P4/mmm."]}, "run_times": {"this_property": ["r²SCAN single point with band energies, 2 runs (4 atoms, 1,024 k-points): 19 s (bands at 414 k-points) and 88 s (bands at 320 k-points) on 4 vCPUs (Intel Xeon).", "r²SCAN single point with band energies (4 atoms, 1,024 k-points, bands at 1,132 k-points): 9 s on 16 vCPUs (Intel Xeon).", "BoltzTraP2, band interpolation and Boltzmann transport, 2 runs (4 atoms, 5 bands): 10 s (414 irreducible k-points) and 14 s (1,132 irreducible k-points) on 4 vCPUs (AMD EPYC).", "Together these used 11 vCPU-minutes."]}}